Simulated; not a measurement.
{"formula": "Sr2MgTaO6", "space_group": "Fm-3m", "property": "electric field gradients and quadrupole couplings", "method": {"name": "r²SCAN", "program": "dft", "known_error": "In our tests on 74 crystals, none a known magnet or with a U, 83 quadrupole couplings lay typically 10% from the measured ones, but small ones can be far off, and in four salts with nearly degenerate d orbitals Fe's Mössbauer splittings were mostly 1.6 to 3 times too large."}, "notes": ["The gradients are for atoms at rest. Vzz is the tensor's principal value of largest size. A coupling is the size of eQVzz/h, for the isotope's tabulated quadrupole moment Q (Stone, IAEA, INDC(NDS)-0833, 2021).", "Spin–orbit coupling is left out, which can move the gradients at and beside Ta. In our tests it moved some heavy elements' by next to nothing, and Bi's in Bi₂Se₃ by over half.", "The gradients are those of the magnetic state, whose order, uneven filling of the orbitals or slight distortion can give a site a gradient or an asymmetry that the structure's symmetry forbids. Where it makes a site's atoms differ, the largest is given. An NQR line leaves out the hyperfine field of that order, which would split it.", "The remaining notes are on the crystal's structure and ground state.", "r²SCAN can give a metal moments that are too large, or that the real one lacks, and can choose the wrong order."], "caution": "The crystal's structure or ground state is in some doubt; see the notes after the results.", "structure": {"cell": {"a": 8.006}, "sites": [["Sr", "8c", 0.25, 0.25, 0.25], ["Mg", "4a", 0, 0, 0], ["Ta", "4b", 0.5, 0.5, 0.5], ["O", "24e", 0.2538, 0, 0]], "relaxed_in": "r²SCAN", "starting_structure": "a calculated one from the Alexandria database"}, "values": {"sites": {"Sr": {"Vzz_1e21_V_per_m2": 0.0}, "Mg": {"Vzz_1e21_V_per_m2": 0.0}, "Ta": {"Vzz_1e21_V_per_m2": 0.0}, "O": {"Vzz_1e21_V_per_m2": -3.35, "asymmetry": 0.0, "Vzz_axis": "along ⟨100⟩ (along its bonds to Mg and Ta)", "isotope": "17O", "quadrupole_coupling_size_MHz": 2.07, "highest_NQR_line_MHz": 0.622}}}, "ground_state": {"method": "r²SCAN", "program": "dft", "energy_above_hull_meV_per_atom": 87, "magnetic_order": "ferromagnetic"}, "notes_on_the_results": {"notes": ["Among the atoms of O, Vzz lies along 3 different directions.", "By Löwdin's projections, O's p orbital along the axis of Vzz holds 1.73 electrons, and the two across it 1.64 each on average. These counts move charge from anions to cations, so they compare only between sites with like neighbours, and to about 0.03 electron. In our tests an imbalance of under 0.2 electron followed the gradient poorly.", "The remaining notes are on the crystal's structure and ground state.", "The crystal's carriers and moments are those of holes in its anions' p bands. A functional without exact exchange spreads such holes too far, and so can a hybrid on the same symmetric structure. A real crystal would probably trap them, on single anions or in bonds between two, and not be a magnetic metal."]}, "run_times": {"this_property": ["r²SCAN single point with electric field gradients (10 atoms, 15×15×15 k-mesh, spin-polarised): 21 s on 16 vCPUs (AMD EPYC).", "r²SCAN single point with electric field gradients (10 atoms, 11×11×11 k-mesh, spin-polarised): 29 s on 4 vCPUs (AMD EPYC).", "r²SCAN single point (10 atoms, 9×9×9 k-mesh, spin-polarised): 27 s on 4 vCPUs (AMD EPYC).", "Together these used 9.3 vCPU-minutes."]}}